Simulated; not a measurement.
{"series": "Loss of Et from MEt5 as a radical, in the gas", "what_changes": "the central atom, M", "about": "These values are gathered from the members' own records, and the series may have further members that aren't given here. A pair of members is compared in the methods that have both. The methods disagree on it if two put it in opposite orders, each by more than any stated margin, and it's otherwise too close to tell if one is within that margin. Signs are counted likewise. A percentage is null where the mean size is within the margin. Agreement between methods doesn't show that they're right.", "quantities": [{"quantity": "the reaction's enthalpy at 298 K, in kJ/mol", "methods_and_checks": ["Single points, in Gaussian bases, on PBE0-D3(BJ) structures, with shared vibrational and spin–orbit terms. CCSD(T) is in a triple-zeta basis, with MP2's correction to quadruple zeta. A member may never have been made. The check that follows covers only the members that are marked as within it. On 30 measured transition metals' bond enthalpies (nearly all to F, Cl or methyl, and none of them to Zr or Hf), ωB97M-V is off by a mean of 18 kJ/mol (4.8%), and passes the marks that were set beforehand."], "members": [{"member": "NbEt5", "ωB97M-V": 179.9, "PBE0-D3(BJ)": 172.7, "r²SCAN-D4": 171.4, "ωB97M(2)": 196.4, "CCSD(T)": 196.4}, {"member": "TaEt5", "note": "It's within the check.", "ωB97M-V": 222.2, "PBE0-D3(BJ)": 211.1, "r²SCAN-D4": 206.0, "ωB97M(2)": 238.8, "CCSD(T)": 233.9}, {"member": "MoEt5", "note": "It's within the check. ", "ωB97M-V": 115.6, "PBE0-D3(BJ)": 106.6, "r²SCAN-D4": 102.6, "ωB97M(2)": 138.7}, {"member": "WEt5", "note": "It's within the check.", "ωB97M-V": 155.8, "PBE0-D3(BJ)": 148.7, "r²SCAN-D4": 137.2, "ωB97M(2)": 177.5}], "agreement": {"margin": 4.0, "all methods": {"on_each_member's_sign": {"agree": 4, "disagree": 0}, "on_each_pair's_order": {"agree": 6, "disagree": 0}}, "PBE0-D3(BJ) against ωB97M-V": {"on_each_member's_sign": {"agree": 4, "disagree": 0}, "on_each_pair's_order": {"agree": 6, "disagree": 0}, "mean_difference": -8.6, "mean_absolute_difference_as_percent_of_the_mean_size": 5.1, "mean_absolute_difference_in_changes_between_members_as_percent_of_their_mean_size": 4.0}, "r²SCAN-D4 against ωB97M-V": {"on_each_member's_sign": {"agree": 4, "disagree": 0}, "on_each_pair's_order": {"agree": 6, "disagree": 0}, "mean_difference": -14.1, "mean_absolute_difference_as_percent_of_the_mean_size": 8.4, "mean_absolute_difference_in_changes_between_members_as_percent_of_their_mean_size": 9.7}, "ωB97M(2) against ωB97M-V": {"on_each_member's_sign": {"agree": 4, "disagree": 0}, "on_each_pair's_order": {"agree": 6, "disagree": 0}, "mean_difference": 19.5, "mean_absolute_difference_as_percent_of_the_mean_size": 11.6, "mean_absolute_difference_in_changes_between_members_as_percent_of_their_mean_size": 7.2}, "CCSD(T) against ωB97M-V": {"on_each_member's_sign": {"agree": 2, "disagree": 0}, "on_each_pair's_order": {"agree": 1, "disagree": 0}, "mean_difference": 14.1, "mean_absolute_difference_as_percent_of_the_mean_size": 7.0, "mean_absolute_difference_in_changes_between_members_as_percent_of_their_mean_size": 11.3}}}, {"quantity": "the length of the bond that breaks, in Å", "methods_and_checks": ["Relaxed in PBE0-D3(BJ), in the DFT code. On 33 measured gas-phase bond lengths, PBE0-D3(BJ) is off by a mean of 0.009 Å (0.5%), and passes the marks that were set beforehand."], "members": [{"member": "NbEt5", "PBE0-D3(BJ)": 2.191}, {"member": "TaEt5", "PBE0-D3(BJ)": 2.182}, {"member": "MoEt5", "PBE0-D3(BJ)": 2.154}, {"member": "WEt5", "PBE0-D3(BJ)": 2.153}]}]}